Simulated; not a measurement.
{"formula": "Ba2HfAs3", "space_group": "Cmcm", "property": "relaxed structure and formation energy", "method": {"name": "r²SCAN+rVV10", "program": "dft"}, "notes": ["A learned potential took the relaxation's first steps, and DFT finished it. No distortion of lower symmetry was looked for, except any that an order of spins or orbitals brings, so the crystal may be unstable against one.", "The values with spin–orbit coupling rest on a further run, with no atom moved. All the others leave it out.", "The hull is built from a list of measured and predicted phases of these elements, in the same method. Most of those were relaxed by a learned potential and then loosely by DFT, which in a few left the potential's cell as it was.", "In our tests the cohesive energies of 22 transition metals missed by 0.4 eV per atom on average, and a compound carries its elements' errors in proportion.", "The states at the Fermi level are averaged over about 0.1 eV.", "A label such as As1 counts that element's sites, in the structure's order.", "The formation energy is relative to bcc Ba, hcp Hf and grey As.", "Our list of phases has no other structure of this formula, so none was compared."], "values": {"formation_energy_eV_per_atom": -1.286, "energy_above_hull_meV_per_atom": 8, "cohesive_energy_eV_per_atom": 4.67, "band_gap_eV": 0.0, "states_at_fermi_level_per_eV_per_atom": 0.17, "unenhanced_sommerfeld_coefficient_mJ_per_K2_per_mol_of_atoms": 0.39, "density_g_per_cm3": 6.26, "volume_Å3_per_atom": 29.96, "magnetic_order": "none", "formation_energy_with_spin_orbit_eV_per_atom": -1.287, "band_gap_with_spin_orbit_eV": 0.0, "states_at_fermi_level_with_spin_orbit_per_eV_per_atom": 0.17, "dimensions_of_bonding": 3, "is_polar": false, "nearest_neighbours_Å": {"Hf–As": 2.51, "Ba–As": 3.29}, "neighbours": {"Ba": "7 As at 3.29 to 3.62 Å", "Hf": "5 As (1 at 2.51 and 4 at 2.66 Å) and 2 Hf at 3.56 Å [distorted HfAs₅ square pyramid]", "As1": "1 Hf at 2.51 Å and 6 Ba (2 at 3.34 and 4 at 3.62 Å)", "As2": "2 Hf at 2.66 Å (84° apart), 2 As at 3.07 Å and 4 Ba (2 at 3.29 and 2 at 3.44 Å)"}, "shortest_distances_of_other_pairs_Å": {"Ba–Ba": 3.78}, "lowest_mixture_of_other_formulas": [{"formula": "BaHfAs2", "space_group": "R-3m", "share_of_atoms": 0.556, "formation_energy_eV_per_atom": -1.288, "structure_is_from": "Alexandria"}, {"formula": "Ba4HfAs4", "space_group": "P-43n", "share_of_atoms": 0.25, "formation_energy_eV_per_atom": -1.369, "structure_is_by_analogy": true}, {"formula": "Ba3As4", "space_group": "Fdd2", "share_of_atoms": 0.194, "formation_energy_eV_per_atom": -1.213, "structure_is_by_analogy": true}], "energy_above_that_mixture_meV_per_atom": 8}, "structure": {"cell": {"a": 12.665, "b": 9.236, "c": 6.146}, "sites": [["Ba", "8g", 0.1494, 0.1674, 0.25], ["Hf", "4c", 0, 0.5976, 0.25], ["As", "4c", 0, 0.8696, 0.25], ["As", "8e", 0.3442, 0, 0]], "relaxed_in": "r²SCAN+rVV10", "before_relaxation": {"source": "a calculated one from the Alexandria database", "space_group": "Cmcm", "cell": {"a": 12.978, "b": 9.355, "c": 6.065}, "sites": [["Ba", "8g", 0.149, 0.1672, 0.25], ["Hf", "4c", 0, 0.598, 0.25], ["As", "4c", 0, 0.8697, 0.25], ["As", "8e", 0.3441, 0, 0]]}}, "notes_on_the_results": {"notes": ["Through its 7 As, Ba shares faces with 3 Ba, edges with 6 Ba and 4 Hf, and corners with 6 Ba and 3 Hf. Through its 5 As, Hf shares edges with 8 Ba and 2 Hf, and corners with 6 Ba.", "The relaxed crystal is itself among the listed phases, one from Alexandria.", "No moments survive from a start with parallel spins.", "Its electrons could fill whole bands, but these overlap the next by at least 1.73 eV."], "on_the_method": {"known_error": "On compounds with a large volume per atom in our tests, it missed measured formation enthalpies by 0.06 eV per atom and volumes by 1.7% on average. Its competing phases and elements may have used any of our builds. Put on one zero, their energies agreed within 0.13 meV per atom in nine of ten, but about one magnetic run in fifty ended in another state."}}, "run_times": {"relaxation_and_ground_state": ["The learned potential PET-MAD, first guess at the structure, which DFT may not use (12 atoms): 14 s on 4 vCPUs (AMD EPYC).", "r²SCAN+rVV10 single point, 2 runs (12 atoms): 18 s (24 k-points, spin-polarised) and 18 s (90 k-points, light settings) on 4 vCPUs (AMD EPYC).", "r²SCAN+rVV10 single point, 2 runs (12 atoms): 9 s (90 k-points, spin-polarised, light settings) and 10 s (240 k-points) on 16 vCPUs (AMD EPYC).", "r²SCAN+rVV10 relaxation (12 atoms, 96 k-points, 7 steps): 13 s on 16 vCPUs (AMD EPYC).", "r²SCAN+rVV10 single point with band energies (12 atoms, 175 k-points, bands at 134 k-points): 20 s on 16 vCPUs (AMD EPYC).", "r²SCAN+rVV10 single point with density of states (12 atoms, 75 k-points, 600-point k-mesh for the density of states): 15 s on 16 vCPUs (AMD EPYC).", "r²SCAN+rVV10+SOC single point with density of states (12 atoms, 75 k-points, 600-point k-mesh for the density of states): 52 s on 16 vCPUs (AMD EPYC).", "Together these used 35 vCPU-minutes."]}}